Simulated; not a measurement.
{"formula": "Ba2Pd", "space_group": "R3m", "property": "orbital make-up of the electronic states", "method": {"name": "r²SCAN+rVV10, with Löwdin's projections of the states", "program": "our DFT code", "known_error": "In our tests on 61 crystals, our DFT code and VASP agreed within 0.05 eV on a centre and 1 point on a share nine times in ten, but another choice of orbitals often changes a share by 10 to 60% of itself, and typically moves a centre by 0.1 eV, or by 0.3 for an early metal's d and 0.7 for a metal's p."}, "notes": ["Our DFT code projects the states on free atoms' orbitals, made orthogonal by Löwdin's method, and our own script averages over energy, so counts and shares are approximate.", "A shell's centre is the mean energy of the middle 80% of its filled states, over all its element's atoms, and its marks are the means around their 10% and 90% points. Its count includes its share of the bonds, so a formally empty shell has one too.", "Energies are from the Fermi level, and states are counted down to −12 eV, or −17 for Ba 5p. A shell may have gaps between its marks, so its centre is a mean and needn't be a level. Weight in a distant band can pull a mark far out, and the centre too.", "Densities of states are of both spins, and are converged to about 5%, except beside narrow peaks and in dips. Those at the Fermi level are averaged over about 0.1 eV, so beside a steep edge they take in its tail.", "The rest of the states lies in shells that aren't named, such as most elements' outer s, or in no orbital, as between the atoms. Most metals' empty p shells aren't projected on, so their neighbours' counts and shares take in part of that weight.", "The empty d shell of Ba is projected on for the shares, and not for the counts.", "The d shell of Ba is wide enough to take in part of the neighbours' states, so its weight at the Fermi level can be too high.", "These states are calculated without spin–orbit coupling, which would split Ba 5p."], "caution": "The crystal's structure or ground state is in some doubt; see the notes after the results.", "structure": {"cell": {"a": 4.567, "c": 89.435}, "sites": [["Ba", "3a", 0, 0, 0], ["Ba", "3a", 0, 0, 0.0832], ["Ba", "3a", 0, 0, 0.1665], ["Ba", "3a", 0, 0, 0.25], ["Ba", "3a", 0, 0, 0.3781], ["Ba", "3a", 0, 0, 0.5449], ["Ba", "3a", 0, 0, 0.6283], ["Ba", "3a", 0, 0, 0.7947], ["Pd", "3a", 0, 0, 0.3142], ["Pd", "3a", 0, 0, 0.4807], ["Pd", "3a", 0, 0, 0.7307], ["Pd", "3a", 0, 0, 0.8975]], "relaxed_in": "r²SCAN+rVV10", "starting_structure": "a calculated one from the Open Quantum Materials Database"}, "values": {"filled_shells": {"Ba 5p": {"electrons_per_atom": 6.0, "centre_eV": -14.28, "lower_mark_eV": -14.5, "upper_mark_eV": -14.1}, "Pd 4d": {"electrons_per_atom": 9.7, "centre_eV": -2.99, "lower_mark_eV": -3.2, "upper_mark_eV": -2.8}}, "states_at_the_fermi_level_per_eV_per_atom": 0.43, "mean_states_per_eV_per_atom_in_ranges_from_the_fermi_level": {"−1.5 to 0 eV": 0.44, "−0.3 to 0 eV": 0.38, "0 to 0.3 eV": 0.69, "0 to 1.5 eV": 1.29}, "shares_at_the_fermi_level_percent": {"Ba 5d": 68, "Pd 4d": 2, "the rest": 30}, "states_at_the_fermi_level_per_eV_per_atom_of_its_element": {"Ba 5d": 0.44, "Pd 4d": 0.024}}, "ground_state": {"method": "r²SCAN+rVV10", "program": "our DFT code", "energy_above_hull_meV_per_atom": 0, "magnetic_order": "none"}, "notes_on_the_results": {"notes": ["Within 1.5 eV of the Fermi level the density of states, per eV and atom and averaged over about 0.1 eV, is highest (2.12) at +1.10 eV. Within 1.5 eV of the Fermi level it is lowest (0.10) at −1.35 eV.", "The remaining notes are on the crystal's structure and ground state.", "Only estimates put some other structures of this formula higher, so one may still be lower. They rest partly on a stored DFT result in our DFT code's r²SCAN, shifted by a fit to the scale of our DFT code's r²SCAN+rVV10, and partly on structures that a learned potential relaxed, and DFT didn't."]}, "run_times": {"this_property": ["Our DFT code, r²SCAN+rVV10 single point with density of states, 2 runs (12 atoms, 9×9×9 k-mesh, 17×17×17 k-mesh for the density of states): 4.4 to 5.2 min each on 16 vCPUs (AMD EPYC).", "Of these, the runs added for the analysis of the shells (methods run: r²SCAN+rVV10) used 70 vCPU-minutes.", "Of these, the runs added for the analysis of the Fermi level (methods run: r²SCAN+rVV10) used 82 vCPU-minutes.", "A calculation may also rest on runs that weren't added for it."]}}